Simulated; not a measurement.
{"formula": "CrSi2", "space_group": "P6_222", "property": "relaxed structure and ground state", "method": {"name": "r²SCAN+D4", "program": "dft", "in_general": "The crystal is relaxed with density functional theory in a plane-wave PAW code, using r²SCAN+D4, with spin. That is r²SCAN, a meta-GGA functional, with the D4 correction for dispersion forces. DFT starts from a learned potential's guess (PET-MAD or PET-OMat) where that lies near the starting structure, and from the starting structure too where the guess goes far. A few collinear magnetic orders are tried wherever a moment survives, and the relaxation keeps the starting symmetry unless such an order lowers it. All this is at 0 K, for perfectly ordered crystals, without zero-point energy, spin–orbit coupling or a Hubbard U. D4 adds an attraction between pairs of atoms, whose strength goes by their elements, their numbers of neighbours and their estimated charges, and a term for triples. For many elements the pairs' strength can change abruptly with the number of neighbours, which put steps of up to 40 meV per atom in the energies of their measured crystals as we scaled the cells. Such steps turned up with Be, Na, Mg, K, Ca, Cr, Mn, Fe, Co, Ni, Rb, Sr, Tc, Ru, Pd, In, Sn, Cs, Ba, Eu, Re, Os, Tl and Pb, though seldom with some of them. Smaller ones, of up to about 7 meV per atom, also turned up with some of the other elements, most often Mo and W.", "caveats": ["r²SCAN puts the magnetic metals Cr, Fe and Co too low in energy beside many of their compounds, so one that has been made can seem unstable, most of all where that element is among its competing phases. In our tests, the formation energies of CoSb, Co₂P, Zr₂Co, HfCo₂, FeGe, FeSi and Cr₃Si lay about 0.1 to 0.2 eV per atom above measured ones, but those of Pt's alloys with Cr or Fe (CrPt₃, FePt, FePt₃ and Fe₃Pt) lay about as far below."]}, "notes": ["r²SCAN puts the magnetic metals Cr, Fe and Co too low in energy beside many of their compounds, so one that has been made can seem unstable, most of all where that element is among its competing phases. In our tests, the formation energies of CoSb, Co₂P, Zr₂Co, HfCo₂, FeGe, FeSi and Cr₃Si lay about 0.1 to 0.2 eV per atom above measured ones, but those of Pt's alloys with Cr or Fe (CrPt₃, FePt, FePt₃ and Fe₃Pt) lay about as far below.", "The dispersion term of r²SCAN+D4 can change abruptly with an atom's number of neighbours. As we scaled measured crystals' cells, this put steps of up to 41 meV per atom in the energies of some with Cr. We didn't check this crystal or its elements' references for such a step. One could make its cell and energy wrong."], "structure": {"cell": {"a": 4.35, "c": 6.295}, "sites": [["Cr", "3c", 0.5, 0, 0], ["Si", "6i", 0.1662, 0.3324, 0]], "relaxed_in": "r²SCAN+D4", "starting_structure": "a measured one from the Crystallography Open Database", "before_relaxation": {"space_group": "P6_222", "cell": {"a": 4.422, "c": 6.351}, "sites": [["Cr", "3c", 0.5, 0, 0], ["Si", "6i", 0.1667, 0.3334, 0]]}}, "values": {"volume_Å3_per_atom": 11.46, "density_g_per_cm3": 5.22, "formation_energy_eV_per_atom": -0.305, "band_gap_eV": 0.58, "least_direct_gap_eV": 0.8, "magnetic_order": "none"}, "measured": ["Measured at an unlisted temperature: a = 4.422 Å and c = 6.351 Å (Arkiv foer Kemi, Mineralogi och Geologi, A 11, 1, 1934; COD 1010033). Cells that old were often given in kX units, and so may be 0.2% too short. The relaxed volume is 4.1% smaller. In the measured cell, the relaxed fractional coordinates put every atom within 0.01 Å of its measured place."], "notes_on_the_results": {"notes": ["Relaxed CrSi₂: space group P6_222, 9 atoms in the primitive cell, 11.46 Å³ per atom, 5.22 g/cm³", "Neighbours: Cr has 10 Si (4 at 2.45, 4 at 2.51 and 2 at 2.52 Å) and 4 Cr at 3.02 Å. Si has 5 Si (2 at 2.44, 1 at 2.50 and 2 at 2.52 Å) and 5 Cr (2 at 2.45, 2 at 2.51 and 1 at 2.52 Å).", "Formation energy: −0.305 eV per atom, from antiferromagnetic bcc Cr (space group Im-3m) and Si (space group Fd-3m).", "Magnetism: no moments survive from a start with parallel spins.", "Band gap (r²SCAN+D4): 0.58 eV, indirect, from L to M. The least direct gap is 0.80 eV, at L."]}, "run_times": {"this_calculation": ["r²SCAN+D4 single point, 3 runs (9 atoms): from 7 s (108 k-points, spin-polarised) to 9 s (486 k-points) on 4 vCPUs (AMD EPYC), summing to 24 s.", "r²SCAN+D4 relaxation (9 atoms, 245 k-points, 6 steps): 7 s on 4 vCPUs (AMD EPYC).", "r²SCAN+D4 single point with band energies, 3 runs (9 atoms, 245 k-points): from 4 s (bands at 9 k-points) to 13 s (bands at 111 k-points) on 4 vCPUs (AMD EPYC), summing to 22 s.", "Together these used 3.5 vCPU-minutes."]}}